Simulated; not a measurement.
{"formula": "LiCaBrCl2", "space_group": "P2_1/m", "property": "refractive index and optical absorption", "method": {"name": "r²SCAN+rVV10 by independent particles, moved to HSE06's gap, without excitons, local fields, phonons or spin–orbit coupling", "program": "dft", "known_error": "In our tests on 54 crystals with direct gaps over 1.2 eV, it missed the refractive index measured below the gap by 3% on average, while Abbe numbers were about a quarter too high, and absorption near the edge was often only half the measured."}, "notes": ["The onsets rest on HSE06's gap, which is too narrow in such halides, and leave out excitons, which lower a real edge and so take back part of that error. In our tests on five, that gap lay from 1.5 eV under the measured edge of absorption to 0.3 above it.", "Coordinates of k are in the reciprocal axes of the conventional cell.", "The remaining notes are on the crystal's structure and ground state.", "The gap of a halide in r²SCAN+rVV10 is typically 25 to 35% too narrow, by our tests."], "caution": "Some of these results are doubtful; see the notes after them.", "values": {"refractive_index_at_long_wavelengths": 1.69, "electronic_permittivity": 2.85, "refractive_index_at_589_nm": 1.71, "birefringence_at_long_wavelengths": 0.006, "birefringence_at_589_nm": 0.006, "abbe_number": 42, "onset_of_direct_absorption_at_1_per_μm_eV": 6.59, "onset_above_band_gap_eV": 0.18, "onset_of_direct_absorption_at_10_per_μm_eV": 6.82, "direct_absorption_at_589_nm_per_μm": 0, "efficiency_of_an_ideal_solar_cell_0.5_μm_thick_by_direct_absorption_percent": 0.0}, "structure": {"cell": {"a": 7.512, "b": 4.319, "c": 8.057, "beta": 95.41}, "sites": [["Li", "2e", 0.1433, 0.25, 0.4518], ["Ca", "2e", 0.7349, 0.25, 0.08], ["Br", "2e", 0.1402, 0.25, 0.1396], ["Cl", "2e", 0.4562, 0.25, 0.8248], ["Cl", "2e", 0.8154, 0.25, 0.4334]], "relaxed_in": "r²SCAN+rVV10", "starting_structure": "a calculated one from the Alexandria database"}, "ground_state": {"method": "r²SCAN+rVV10", "program": "dft", "energy_above_hull_meV_per_atom": 47, "magnetic_order": "none"}, "notes_on_the_results": {"notes": ["Every transition is moved up by 0.72 eV, which makes the least direct gap 6.53 eV, as in HSE06. The band gap in HSE06 is 6.41 eV, and without phonons nothing is absorbed between the two.", "The transition across r²SCAN+rVV10's least direct gap, at a point near k = (0.31, 0, −0.38), is weak: its Kane energy 2|p|²/m is 0.04 eV, as a mean over polarisations. The first transition at that point whose mean Kane energy is 1 eV or more lies 0.74 eV higher.", "Some polarisation reaches 1 per μm at 6.55 eV, and at 6.73 eV all of them do, a spread of 0.18 eV. The first polarisation lies nearly perpendicular to the bc plane and the last at 6° from c, 88° apart.", "Up to 14 eV, the mean ε₂, smoothed by 0.1 eV, has peaks of 5.2 at 8.7 eV and 3.4 at 11.8 eV.", "Spin–orbit coupling, which is left out, narrows the band gap by 0.06 eV, and may move the onsets by as much."]}, "run_times": {"this_property": ["HSE06 single point with band energies (10 atoms, 30 k-points, bands at 10 k-points): 11 s on 16 vCPUs (Intel Xeon).", "r²SCAN+rVV10 single point with independent-particle optics (10 atoms, 72 k-points, 96 bands, k·p interpolation between the k-points): 2.2 min on 4 vCPUs (Intel Xeon).", "r²SCAN+rVV10 single point with independent-particle optics (10 atoms, 72 k-points, 1 k-point for the optics, 40 empty bands): 46 s on 4 vCPUs (Intel Xeon).", "Together these used 15 vCPU-minutes."]}}